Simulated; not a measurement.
{"formula": "Fe2CoB2", "space_group": "Immm", "property": "orbital make-up of the electronic states", "method": {"name": "r²SCAN, with Löwdin's projections of the states", "program": "our DFT code", "known_error": "In our tests on 61 crystals, our DFT code and VASP agreed within 0.05 eV on a centre and 1 point on a share nine times in ten, but another choice of orbitals often changes a share by 10 to 60% of itself, and typically moves a centre by 0.1 eV, or by 0.3 for an early metal's d and 0.7 for a metal's p."}, "notes": ["Our DFT code projects the states on free atoms' orbitals, made orthogonal by Löwdin's method, and our own script averages over energy, so counts and shares are approximate.", "A shell's centre is the mean energy of the middle 80% of its filled states, over all its element's atoms, and its marks are the means around their 10% and 90% points. Its count includes its share of the bonds, so a formally empty shell has one too.", "Energies are from the Fermi level, and states are counted down to −12 eV, or −17 for B 2p. A shell may have gaps between its marks, so its centre is a mean and needn't be a level. Weight in a distant band can pull a mark far out, and the centre too.", "Densities of states are of both spins, and are converged to about 5%, except beside narrow peaks and in dips. Those at the Fermi level are averaged over about 0.1 eV, so beside a steep edge they take in its tail.", "The rest of the states lies in shells that aren't named, such as most elements' outer s, or in no orbital, as between the atoms. Most metals' empty p shells aren't projected on, so their neighbours' counts and shares take in part of that weight.", "The remaining notes are on the crystal's structure and ground state.", "r²SCAN puts the magnetic metals Cr, Fe and Co too low in energy beside many of their compounds, so one that has been made can seem unstable, most of all where that element is among its competing phases.", "r²SCAN can give a metal moments that are too large, or that the real one lacks, and can choose the wrong order."], "values": {"filled_shells": {"Fe 3d": {"electrons_per_atom": 6.7, "centre_eV": -3.15, "lower_mark_eV": -5.7, "upper_mark_eV": -1.0}, "Co 3d": {"electrons_per_atom": 7.8, "centre_eV": -2.7, "lower_mark_eV": -5.4, "upper_mark_eV": -0.7}, "B 2p": {"electrons_per_atom": 2.8, "centre_eV": -5.27, "lower_mark_eV": -9.0, "upper_mark_eV": -2.0}}, "states_at_the_fermi_level_per_eV_per_atom": 0.68, "mean_states_per_eV_per_atom_in_ranges_from_the_fermi_level": {"−1.5 to 0 eV": 0.59, "−0.3 to 0 eV": 0.55, "0 to 0.3 eV": 0.62, "0 to 1.5 eV": 0.72}, "shares_at_the_fermi_level_percent": {"Fe 3d": 52, "Co 3d": 35, "B 2p": 10, "the rest": 4}, "states_at_the_fermi_level_per_eV_per_atom_of_its_element": {"Fe 3d": 0.88, "Co 3d": 1.18, "B 2p": 0.16}}, "structure": {"cell": {"a": 3.057, "b": 4.369, "c": 6.496}, "sites": [["Fe", "4i", 0, 0, 0.2984], ["Co", "2b", 0, 0.5, 0.5], ["B", "4g", 0, 0.2987, 0]], "relaxed_in": "r²SCAN", "starting_structure": "a calculated one from the Alexandria database"}, "ground_state": {"method": "r²SCAN", "program": "our DFT code", "energy_above_hull_meV_per_atom": 89, "magnetic_order": "ferromagnetic"}, "notes_on_the_results": {"notes": ["Within 1.5 eV of the Fermi level the density of states, per eV and atom and averaged over about 0.1 eV, is highest (1.03) at +1.20 eV. Within 1.5 eV of the Fermi level it is lowest (0.49) at −0.25 eV."]}, "run_times": {"this_property": ["Our DFT code, r²SCAN single point with density of states (5 atoms, 14×14×14 k-mesh, 26×26×26 k-mesh for the density of states, spin-polarised): 57 s on 16 vCPUs (AMD EPYC)."]}}